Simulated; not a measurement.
{"formula": "UCu5", "space_group": "F-43m", "property": "relaxed structure and formation energy", "method": {"name": "r²SCAN", "program": "dft", "known_error": "On compounds of Pa to Cm in our tests, with or without rVV10, it missed over 50 measured formation enthalpies by 0.07 to 0.08 eV per atom and 147 volumes by 2.2% on average."}, "notes": ["A learned potential took the relaxation's first steps, and DFT finished it. No distortion of lower symmetry was looked for, except any that an order of spins or orbitals brings, so the crystal may be unstable against one.", "The values with spin–orbit coupling rest on a further run, with no atom moved and the spins started along c. All the others leave it out. With Pa to Cm we haven't tested the coupling's effect on the formation energy, which can differ much between functionals.", "The hull is built from a list of measured and predicted phases of these elements, in the same method. Most of those were relaxed by a learned potential and then loosely by DFT, which in a few left the potential's cell as it was.", "In our tests the cohesive energies of 22 transition metals missed by 0.4 eV per atom on average, and a compound carries its elements' errors in proportion.", "In our tests the cohesive energies of Th to Cm missed by up to 1 eV per atom.", "The states at the Fermi level are averaged over about 0.1 eV.", "A label such as Cu1 counts that element's sites, in the structure's order.", "The formation energy is relative to α-U and fcc Cu.", "A partly filled 5f shell has several states in r²SCAN, and a calculation can end in one that is up to 0.1 eV per atom above the lowest, with another gap and another ranking of the magnetic orders. In our tests, r²SCAN's volumes for metals with moments on uranium ran from 4% too small to 7% too large.", "The moments on uranium are the spins alone, without the orbital moment, which opposes the spin and is usually as large or larger. The real moments on uranium, and their order, may be quite different, and in many such metals they vanish.", "Uranium has no stable isotope, so this crystal is radioactive.", "DFT can miss strong correlation in the 5f bands of uranium, so the real states at the Fermi level may be quite different.", "r²SCAN can give a metal moments that are too large, or that the real one lacks, and can choose the wrong order."], "values": {"formation_energy_eV_per_atom": 0.022, "energy_above_hull_meV_per_atom": 22, "cohesive_energy_eV_per_atom": 4.13, "band_gap_eV": 0.0, "states_at_fermi_level_per_eV_per_atom": 0.63, "unenhanced_sommerfeld_coefficient_mJ_per_K2_per_mol_of_atoms": 1.49, "density_g_per_cm3": 10.68, "volume_Å3_per_atom": 14.4, "magnetic_order": "antiferromagnetic", "kind_of_order_is_decided_in_this_method": true, "net_moment_μB_per_formula_unit": 0.0, "formation_energy_with_spin_orbit_eV_per_atom": 0.009, "band_gap_with_spin_orbit_eV": 0.0, "states_at_fermi_level_with_spin_orbit_per_eV_per_atom": 0.72, "dimensions_of_bonding": 3, "is_polar": false, "nearest_neighbours_Å": {"Cu–Cu": 2.45, "U–Cu": 2.91}, "neighbours": {"U": "16 Cu (12 at 2.91 and 4 at 3.04 Å)", "Cu1": "12 Cu at 2.91 Å and 4 U at 3.04 Å", "Cu2": "9 Cu (3 at 2.45, 3 at 2.51 and 3 at 2.91 Å) and 3 U at 2.91 Å [icosahedron]"}, "lowest_mixture_of_other_formulas": [{"formula": "Cu", "share_of_atoms": 0.833}, {"formula": "U", "share_of_atoms": 0.167}], "energy_above_that_mixture_meV_per_atom": 22}, "measured": ["Measured at an unlisted temperature: a = 7.033 Å (Baenziger et al., Acta Crystallographica 3, 34, 1950; COD 2310271). The relaxed volume is 0.7% smaller. Only the cell is compared, since that entry's coordinates are uncertain.", "The measured magnetic order is antiferromagnetic, down to 1.8 K, by magnetic susceptibility, on a polycrystal (Bauer et al., arXiv:cond-mat/0205138, 2002).", "The measured Néel temperature is 15.5 K, by magnetic susceptibility, on a polycrystal (Bauer et al., arXiv:cond-mat/0205138, 2002).", "A real order can be non-collinear, or repeat over a longer distance than any of the few arrangements that are calculated.", "Measured: Sommerfeld coefficient 14.3 mJ/(K²·mol of atoms) (from linear specific heat below 0.5 K, in magnetically ordered state).", "Measured: Sommerfeld coefficient 35 mJ/(K²·mol of atoms).", "Measured: band gap 0 eV (a metal, no gap).", "Measured: density 10.61 g/cm³ (face-centered cubic).", "Measured: density 10.6 g/cm³."], "structure": {"cell": {"a": 7.017}, "sites": [["U", "4a", 0, 0, 0], ["Cu", "4c", 0.25, 0.25, 0.25], ["Cu", "16e", 0.6235, 0.6235, 0.6235]], "relaxed_in": "r²SCAN", "before_relaxation": {"source": "a calculated one from the Materials Project", "space_group": "F-43m", "cell": {"a": 7.04}, "sites": [["U", "4a", 0, 0, 0], ["Cu", "4c", 0.25, 0.25, 0.25], ["Cu", "16e", 0.6236, 0.6236, 0.6236]]}}, "notes_on_the_results": {"notes": ["Another structure of this formula, one built by analogy with a form of CeCu₅, in space group P6/mmm, lies 6 meV per atom above the crystal.", "The relaxed crystal is itself among the listed phases, one from the Materials Project, and the Materials Project or the COD lists a sample in its space group."]}, "run_times": {"relaxation_and_ground_state": ["r²SCAN single point, 7 runs: from 9 s (6 atoms, 8×8×8 k-mesh, light settings) to 88 s (12 atoms, 256 k-points, spin-polarised, light settings) on 4 vCPUs (AMD EPYC), summing to 5.3 min.", "r²SCAN single point, 3 runs (spin-polarised): from 58 s (24 atoms, 128 k-points, light settings) to 3.6 min (24 atoms, 256 k-points) on 16 vCPUs (AMD EPYC), summing to 5.8 min.", "r²SCAN relaxation (6 atoms, 432 k-points, spin-polarised, 4 steps): 61 s on 4 vCPUs (AMD EPYC).", "r²SCAN relaxation (12 atoms, 512 k-points, spin-polarised, 6 steps): 2.1 min on 16 vCPUs (AMD EPYC).", "r²SCAN single point with band energies (24 atoms, 256 k-points, bands at 70 k-points, spin-polarised): 4.8 min on 16 vCPUs (AMD EPYC).", "r²SCAN single point with density of states (24 atoms, 75 k-points, 600-point k-mesh for the density of states, spin-polarised): 2.0 min on 16 vCPUs (AMD EPYC).", "r²SCAN+SOC single point with density of states (24 atoms, 75 k-points, 600-point k-mesh for the density of states): 27 min on 16 vCPUs (AMD EPYC).", "Together these used 11 vCPU-hours."]}}